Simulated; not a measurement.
{"formula": "BiSeCl", "space_group": "Pnma", "property": "band gap under pressure", "method": {"name": "r²SCAN+rVV10, from cells of slightly less and more volume with the shape and atoms relaxed, at 0 K", "program": "dft", "known_error": "In our tests of r²SCAN on nine mostly stiff crystals without moments, the gap's dE/d ln V was on average 1.0 eV from the measured one and its dE/dP 7 meV per GPa, though a soft crystal's error per GPa can be many times that."}, "notes": ["The slopes leave out spin–orbit coupling, which can change them.", "The remaining notes are on the crystal's structure and ground state.", "Without spin–orbit coupling, the gap in r²SCAN+rVV10 of a compound of Pb, Bi or Po can be far wider than the real one, as it is in PbTe and Bi₂Te₃.", "With spin–orbit coupling a gap in r²SCAN+rVV10 is usually too narrow, so it needn't be nearer the real one than the gap without."], "caution": "Some of these results are doubtful; see the notes after them.", "structure": {"cell": {"a": 8.21, "b": 4.203, "c": 9.238}, "sites": [["Bi", "4c", 0.1891, 0.25, 0.0913], ["Se", "4c", 0.0291, 0.25, 0.83], ["Cl", "4c", 0.148, 0.25, 0.4324]], "relaxed_in": "r²SCAN+rVV10", "starting_structure": "a calculated one from the Materials Project"}, "values": {"gap_slope_with_pressure_meV_per_GPa": null, "gap_slope_with_log_volume_eV": null, "least_direct_gap_slope_with_log_volume_eV": -0.31, "hydrostatic_bulk_modulus_GPa": 23.7}, "ground_state": {"method": "r²SCAN+rVV10", "program": "dft", "energy_above_hull_meV_per_atom": 0, "band_gap_eV": 2.15, "band_gap_with_spin_orbit_eV": 1.49, "magnetic_order": "none"}, "notes_on_the_results": {"notes": ["With 2% less and more volume (steps of 0.02 in ln V), and the shape and atoms relaxed, the pressure changes by +0.52 and −0.43 GPa, which is a bulk modulus of 23.7 GPa. Each 1% of volume changes a by 0.87%, b by −0.02% and c by 0.16%.", "The r²SCAN+rVV10 gap changes by +7 meV when squeezed and by −23 meV when stretched. Those make no single slope, as the top of the valence bands moves to another k-point when stretched. The squeezed side alone gives a dE/d ln V of −0.36 eV and the stretched side −1.14, and neither counts as a result.", "The least direct gap changes by +7 meV when squeezed and by −5 meV when stretched, so its dE/d ln V is −0.31 eV and its dE/dP is 13.1 meV per GPa.", "A slope of under 1 eV in the volume is within the method's error, so even its sign is unsure."]}, "run_times": {"this_property": ["r²SCAN+rVV10 relaxation in a fixed cell, 8 runs (12 atoms, 126 k-points): from 11 s (1 step) to 30 s (7 steps) on 16 vCPUs, summing to 2.4 min.", "r²SCAN+rVV10 single point with band energies, 3 runs (12 atoms, 36 k-points): from 9 s (bands at 43 k-points) to 10 s (bands at 54 k-points) on 16 vCPUs (AMD EPYC), summing to 29 s.", "Together these used 45 vCPU-minutes."]}}